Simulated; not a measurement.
{"formula": "C8H12Cl2CuN6", "space_group": "P2_1/c", "property": "orbital make-up of the electronic states", "method": {"name": "r²SCAN+rVV10, with Löwdin's projections of the states", "program": "our DFT code", "known_error": "In our tests on 61 crystals, our DFT code and VASP agreed within 0.05 eV on a centre and 1 point on a share nine times in ten, but another choice of orbitals often changes a share by 10 to 60% of itself, and typically moves a centre by 0.1 eV, or by 0.3 for an early metal's d and 0.7 for a metal's p."}, "notes": ["Our DFT code projects the states on free atoms' orbitals, made orthogonal by Löwdin's method, and our own script averages over energy, so counts and shares are approximate.", "A shell's centre is the mean energy of the middle 80% of its filled states, over all its element's atoms, and its marks are the means around their 10% and 90% points. Its count includes its share of the bonds, so a formally empty shell has one too.", "Energies are from the valence-band top, and states are counted down to −12 eV. A shell may have gaps between its marks, so its centre is a mean and needn't be a level. Weight in a distant band can pull a mark far out, and the centre too.", "The shares of the highest filled and the lowest empty state are means over any states that are degenerate with them. Those within 0.3 eV can differ, since a flatter band nearby can outweigh that state.", "The rest of the states lies in shells that aren't named, such as most elements' outer s, or in no orbital, as between the atoms. Most metals' empty p shells aren't projected on, so their neighbours' counts and shares take in part of that weight.", "The remaining notes are on the crystal's structure and ground state.", "r²SCAN binds monovalent Cu in halides too weakly against divalent Cu and the metal, by 0.3 to 0.5 eV for each Cu atom in our tests against measurement. So it makes the real CuCl, CuBr and CuI unstable, and halides with less Cu too stable.", "Without a U, the gap in r²SCAN+rVV10 of a compound with moments on an open d shell can be several times too narrow.", "r²SCAN+rVV10 can choose the wrong magnetic order, or give one to a crystal that really has none."], "caution": "Some of these results are doubtful; see the notes after them.", "structure": {"cell": {"a": 7.528, "b": 9.322, "c": 8.795, "beta": 97.04}, "sites": [["Cu", "2a", 0, 0, 0], ["C", "4e", 0.0138, 0.2246, 0.3194], ["C", "4e", 0.2736, 0.1995, 0.901], ["C", "4e", 0.4498, 0.0999, 0.3043], ["C", "4e", 0.4849, 0.524, 0.9166], ["N", "4e", 0.1012, 0.1668, 0.9], ["N", "4e", 0.122, 0.128, 0.2716], ["N", "4e", 0.2872, 0.1784, 0.3251], ["H", "4e", 0.1294, 0.719, 0.2061], ["H", "4e", 0.3873, 0.138, 0.9512], ["H", "4e", 0.3744, 0.6009, 0.8988], ["H", "4e", 0.3956, 0.079, 0.6137], ["H", "4e", 0.4343, 0.0598, 0.1873], ["H", "4e", 0.4416, 0.6781, 0.1809], ["Cl", "4e", 0.2652, 0.6237, 0.4925]], "relaxed_in": "r²SCAN+rVV10", "starting_structure": "a measured one from the Crystallography Open Database"}, "values": {"filled_shells": {"Cu 3d": {"electrons_per_atom": 9.3, "centre_eV": -1.97, "lower_mark_eV": -3.8, "upper_mark_eV": -0.6}, "C 2p": {"electrons_per_atom": 2.7, "centre_eV": -5.49, "lower_mark_eV": -9.7, "upper_mark_eV": -2.0}, "N 2p": {"electrons_per_atom": 3.3, "centre_eV": -5.17, "lower_mark_eV": -10.7, "upper_mark_eV": -1.7}, "H 1s": {"electrons_per_atom": 0.7, "centre_eV": -5.9, "lower_mark_eV": -10.1, "upper_mark_eV": -3.1}, "Cl 3p": {"electrons_per_atom": 5.6, "centre_eV": -1.56, "lower_mark_eV": -3.3, "upper_mark_eV": -0.7}}, "shares_within_0.3_eV_of_the_valence_band_top_percent": {"Cl 3p": 42, "Cu 3d": 30, "N 2p": 19, "C 2p": 2, "the rest": 8}, "shares_within_0.3_eV_of_the_conduction_band_bottom_percent": {"Cu 3d": 56, "Cl 3p": 24, "N 2p": 11, "C 2p": 1, "the rest": 8}, "shares_of_the_highest_filled_state_percent": {"Cl 3p": 45, "Cu 3d": 29, "N 2p": 16, "C 2p": 2, "the rest": 8}, "shares_of_the_lowest_empty_state_percent": {"Cu 3d": 56, "Cl 3p": 26, "N 2p": 10, "C 2p": 1, "H 1s": 1, "the rest": 7}, "other_spins_edge_below_the_valence_band_top_eV": 0.38, "other_spins_edge_above_the_conduction_band_bottom_eV": 2.59, "top_and_bottom_have_opposite_spins": true}, "ground_state": {"method": "r²SCAN+rVV10", "program": "our DFT code", "energy_above_hull_meV_per_atom": 230, "magnetic_order": "ferromagnetic", "kind_of_order_is_decided_in_this_method": false}, "notes_on_the_results": {"notes": ["What a shell has below the lowest energy that is counted, as in the 2s bands of N, O and F, is left out, so its count can be short. That limit may run through a band here, so the marks and centres of N 2p and H 1s may depend on it.", "The remaining notes are on the crystal's structure and ground state.", "The magnetic order is undecided, since the lowest states are too close to rank with confidence.", "The gap depends on the order: in r²SCAN+rVV10 and on the same k-points, another state, with opposed spins and no net moment, has a gap that is 0.07 eV wider."]}, "run_times": {"this_property": ["Our DFT code, r²SCAN+rVV10 single point with density of states (58 atoms, 36 k-points, 336-point k-mesh for the density of states, spin-polarised): 3.7 min on 16 vCPUs (AMD EPYC)."]}}